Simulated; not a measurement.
{"formula": "Sr2LaTi2O7", "space_group": "Cm", "property": "orbital make-up of the electronic states", "method": {"name": "r²SCAN+U (U = 1.4 eV on Ti), with Löwdin's projections of the states", "program": "our DFT code", "known_error": "In our tests on eleven compounds of Cr to Ni, VASP's U, which acts on other orbitals than our DFT code's, gave the d states 1 to 9 points more of the valence edge, in one made the lowest empty state another band's, and moved the d states' centre up by up to 0.4 eV and the anion's p down by up to 0.6 in the five where those were compared, while another choice of orbitals often changes a share by 10 to 60% of itself."}, "notes": ["Our DFT code projects the states on free atoms' orbitals, made orthogonal by Löwdin's method, and our own script averages over energy, so counts and shares are approximate.", "A shell's centre is the mean energy of the middle 80% of its filled states, over all its element's atoms, and its marks are the means around their 10% and 90% points. Its count includes its share of the bonds, so a formally empty shell has one too.", "What a shell has below the lowest energy that is counted, as in the 2s bands of N, O and F, is left out, so its count can be short.", "Energies are from the Fermi level, and states are counted down to −12 eV. A shell may have gaps between its marks, so its centre is a mean and needn't be a level. Weight in a distant band can pull a mark far out, and the centre too.", "The U lowers the filled states of the shell that it acts on and raises the empty ones, so these figures depend on its size.", "Densities of states are of both spins, and are converged to about 5%, except beside narrow peaks and in dips. Those at the Fermi level are averaged over about 0.1 eV, so beside a steep edge they take in its tail.", "The rest of the states lies in shells that aren't named, such as most elements' outer s, or in no orbital, as between the atoms. Most metals' empty p shells aren't projected on, so their neighbours' counts and shares take in part of that weight.", "The empty d shell of Sr is projected on for the shares, and not for the counts.", "The d shells of Sr and La are wide enough to take in part of the neighbours' states, so their weight in the filled states and at the Fermi level can be too high.", "The f shell of La is empty in the free atom, so its count is mixed in from other states, and its weight in the filled states and at the Fermi level depends much on the projection.", "The remaining notes are on the crystal's structure and ground state.", "r²SCAN+U can choose the wrong magnetic order, or give one to a crystal that really has none.", "A U can give moments to a compound with one d electron that really has none, as it does the metal SrVO₃, and VO₂, whose ions really pair.", "With a U, an order of the d orbitals can distort a crystal far more than it really does."], "caution": "The crystal's structure or ground state is in some doubt; see the notes after the results.", "values": {"filled_shells": {"La 5d": {"electrons_per_atom": 1.2, "centre_eV": -5.53, "lower_mark_eV": -7.0, "upper_mark_eV": -4.2}, "La 4f": {"electrons_per_atom": 0.2, "centre_eV": -4.68, "lower_mark_eV": -6.5, "upper_mark_eV": -3.1}, "Ti 3d": {"electrons_per_atom": 2.1, "centre_eV": -5.33, "lower_mark_eV": -7.2, "upper_mark_eV": -0.5}, "O 2p": {"electrons_per_atom": 5.0, "centre_eV": -5.26, "lower_mark_eV": -6.9, "upper_mark_eV": -3.9}}, "states_at_the_fermi_level_per_eV_per_atom": 0.058, "mean_states_per_eV_per_atom_in_ranges_from_the_fermi_level": {"−1.5 to 0 eV": 0.056, "−0.3 to 0 eV": 0.054, "0 to 0.3 eV": 0.088, "0 to 1.5 eV": 0.42}, "shares_at_the_fermi_level_percent": {"Ti 3d": 81, "O 2p": 11, "La 5d": 3, "La 4f": 2, "Sr 4d": 2, "the rest": 1}, "states_at_the_fermi_level_per_eV_per_atom_of_its_element": {"Sr 4d": 0.007, "La 5d": 0.018, "La 4f": 0.017, "Ti 3d": 0.28, "O 2p": 0.011}}, "structure": {"cell": {"a": 20.804, "b": 3.92, "c": 7.88, "beta": 100.92}, "sites": [["Sr", "2a", 0, 0, 0], ["Sr", "2a", 0.0001, 0, 0.5015], ["Sr", "2a", 0.1775, 0, 0.0882], ["Sr", "2a", 0.1775, 0, 0.5907], ["La", "2a", 0.8102, 0, 0.4058], ["La", "2a", 0.8101, 0, 0.9059], ["Ti", "2a", 0.4001, 0, 0.2006], ["Ti", "2a", 0.4, 0, 0.7009], ["Ti", "2a", 0.5925, 0, 0.7969], ["Ti", "2a", 0.593, 0, 0.2972], ["O", "2a", 0.0915, 0, 0.2964], ["O", "2a", 0.092, 0, 0.7967], ["O", "2a", 0.2974, 0, 0.1471], ["O", "2a", 0.2973, 0, 0.6515], ["O", "2a", 0.392, 0, 0.4484], ["O", "2a", 0.3933, 0, 0.9456], ["O", "2a", 0.4918, 0, 0.2476], ["O", "2a", 0.4925, 0, 0.7458], ["O", "2a", 0.5915, 0, 0.0409], ["O", "2a", 0.592, 0, 0.5522], ["O", "2a", 0.6969, 0, 0.8495], ["O", "2a", 0.6978, 0, 0.3492], ["O", "2a", 0.8922, 0, 0.1967], ["O", "2a", 0.8932, 0, 0.6974]], "relaxed_in": "r²SCAN+U (U = 1.4 eV on Ti)", "starting_structure": "a calculated one, made by putting other elements into a structure from the Materials Project or the Crystallography Open Database and relaxing it with the learned potential PET-OMat"}, "ground_state": {"method": "r²SCAN+U", "program": "our DFT code", "energy_above_hull_meV_per_atom": 6, "magnetic_order": "ferromagnetic", "kind_of_order_is_decided_in_this_method": false}, "notes_on_the_results": {"notes": ["Within 1.5 eV of the Fermi level the density of states, per eV and atom and averaged over about 0.1 eV, is highest (0.70) at the upper end of that range. Unaveraged, it is under 0.002, as in a gap or a very light band, from about −3.27 to −1.22 eV.", "The remaining notes are on the crystal's structure and ground state.", "The crystal's structure is within 0.1 Å of space group I4mm.", "The crystal's relaxation began in space group I4mm with 12 atoms in the primitive cell, and didn't keep that symmetry.", "The electrons with a U may settle in several states, and this is the lowest that a search found in this cell.", "The ground state's Fermi level lies about 1.2 eV above a gap of about 2.0 eV, with 2 electrons between them for every 24 atoms.", "The crystal comes out as a metal with its U, which suits insulators: a U favours moments, and an order of charges or orbitals that would open a gap can be missed."]}, "run_times": {"this_property": ["Our DFT code, r²SCAN+U single point with density of states, 2 runs (48 atoms, 9×9×9 k-mesh, 17×17×17 k-mesh for the density of states, spin-polarised): 2.5 to 3.1 h each on 32 vCPUs (Intel Xeon).", "Of these, the runs added for the analysis of the shells (methods run: r²SCAN+U) used 81 vCPU-hours.", "Of these, the runs added for the analysis of the Fermi level (methods run: r²SCAN+U) used 99 vCPU-hours.", "A calculation may also rest on runs that weren't added for it."]}}